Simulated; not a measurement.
{"title": "an adsorbed RuCl₂ taking Cl from the terrace, and leaving as RuCl₃, on Ru(10-10) with 6 Cl on the cell's terrace", "sort": "a metal adatom's uptake of a ligand, and its desorption", "process": "chemical etching, by neutral molecules or atoms in a vacuum, with no ions, light or solvent", "equation": "*RuCl₂ + *Cl → RuCl₃(g)", "notation": "A star marks an atom or group that is bound to the metal, and (g) one molecule in the gas. The adatom is written with every ligand that touches it, whether or not that also touches the terrace.", "surface": "Ru(10-10), with one Ru adatom as *RuCl₂, and 6 further Cl on the terrace in each cell (6.5 per nm²). A learned potential relaxed 240 arrangements, and DFT 3 of the lowest that have just those ligands on the adatom, a further Cl near it and a whole terrace. The lowest that kept those ligands and the terrace in DFT is used, and another form may be lower.", "series": [{"series": "A metal's adatom takes a ligand from the terrace and desorbs (the element that it takes: Cl; the atoms of that element that it already has: 2; its other ligands, which are O atoms: 0; the atoms of that element on the cell's terrace: 6)", "what_changes": "the metal and its face", "here": "Ru on Ru(10-10)"}, {"series": "A metal's adatom takes a ligand from the terrace and desorbs (the metal and its face: Ru on Ru(10-10); the element that it takes: Cl; its other ligands, which are O atoms: 0; the atoms of that element on the cell's terrace: 6)", "what_changes": "the atoms of that element that it already has", "here": 2}, {"series": "A metal's adatom takes a ligand from the terrace and desorbs (the metal and its face: Ru on Ru(10-10); the element that it takes: Cl; the atoms of that element that it already has: 2; the atoms of that element on the cell's terrace: 6)", "what_changes": "its other ligands, which are O atoms", "here": 0}, {"series": "A metal's adatom takes a ligand from the terrace and desorbs (the metal and its face: Ru on Ru(10-10); the element that it takes: Cl; the atoms of that element that it already has: 2; its other ligands, which are O atoms: 0)", "what_changes": "the atoms of that element on the cell's terrace", "here": 6}], "method": {"slab": "The slab was cut from the bulk crystal, with 8 atomic layers. The lowest 4 are held at the bulk's places. For this record DFT relaxed all but the 32 held atoms of the slab's 73 (Ru₆₅Cl₈), in a periodic cell of 10.79 by 10.07 Å at 122° (0.92 nm²) that is 25 Å high.", "dft": "Plane-wave PAW DFT, with a cutoff of 510 eV (around which the plane waves fade out), a 3×3 mesh of k-points centred on Γ, Gaussian smearing of 0.2 eV and a dipole correction. Each gas is one molecule in a box, at the same cutoff. Structures were converged on r²SCAN+rVV10's own forces, to 0.03 eV/Å unless a doubt says otherwise, by our optimiser, in which a learned potential only chooses the next point. Each energy is then a single point with a search for lower electronic states, magnetic ones included. The values in rev-vdW-DF2 and RPBE are such single points on r²SCAN+rVV10's structures, and not those methods' own minima or saddles. RPBE has no dispersion term, so can put a state that dispersion binds, as it does a large adsorbed molecule, far too high.", "search": "Paths were searched with the potential PET-MAD (PET-MAD-S 1.6, learned from r²SCAN without spin), with D3(BJ) added. From 8 choices of reacting atoms it relaxed 393 poses with the bonds half made, tried to climb from 27 of them to saddles, and drove the bonds from 40 other starts, and found 51 paths, repeats included. The choices were of these sorts: with Cl pulled along the terrace; with Cl pulled off the terrace. 3 of the lowest paths were then tried in DFT. The record gives the lowest, preferring those without side reactions. Each saddle has a negative curvature in DFT, and was followed down on both sides. A lower path, or another reaction altogether, may exist. Beside those counts, a second search from 58 new starts, with another learned potential, offered DFT two further paths. The path that is given came from it. A further search with the first potential set a terrace's Cl down all around the group, and pulled it in from 2 places where it came to rest. That gave no path, or none that looked clearly better, for DFT to follow. Lastly, a learned potential tried 26 hops, turns and uptakes, in search of a lower route, with any minima that the terrace's symmetry or an exchange of like atoms relates taken as one. That gave none.", "zero_point_terms": "They are harmonic, from the vibrations of 14 atoms at and around the reacting bonds, with all the others held.", "warnings": "The optimiser's points go through the program's interface for dynamics, which can warn of a trajectory's energy whenever the search jumps to an unrelated structure. A real change of electronic state at a given structure shows against its single point, and is then listed as a doubt."}, "known_errors": ["This sort of step hasn't been checked against measurements. In a related check of 14 measured bonds of H, O, Cl and I atoms to metals, r²SCAN+rVV10 overbound by a mean 12% (28% in the four with a halogen), where RPBE erred by 5%.", "In 25 such steps whose site and path were searched again, from other seeds and harder, the barrier moved by a mean 0.09 eV (16%). It fell by 0.1 to 0.2 eV in four, and rose by 0.1 to 0.5 eV in six. ", "Energies are electronic ones, extrapolated to no smearing, with no zero-point, thermal or entropy terms and no spin–orbit coupling. They hold for this slab and coverage, and the slab's size wasn't varied for this case.", "The adatom stands for one that a step edge, an ion or earlier etching has supplied, and the cost of making it isn't included. Real metals often etch through a thicker reacted layer, or as dimers and trimers, which weren't calculated."], "doubts": ["The leaving molecule has an open shell, for which semilocal DFT without spin–orbit coupling is less sure. That bears only on the energies to the gas.", "Some of these results are doubtful; see the notes after them."], "reacting_bonds": {"mechanism_searched": "The adatom binds one more Cl, which may also stay bound to the terrace. The path ends at the adsorbed RuCl₃, if that has a minimum, and the desorption is then given only as an energy.", "bonds_to_form": ["Ru65–Cl68"], "bonds_free_to_break_or_stay": ["Ru62–Cl68", "Ru60–Cl68", "Ru54–Cl68"]}, "outcome": "One saddle was found on the path. The step's largest rise is from the surface before the step to the products apart. At the path's end the new ligand is clear of the terrace.", "values": [{"quantity": "barrier"}, {"quantity": "reverse barrier"}, {"quantity": "largest rise", "definition": "Each method's own largest rise from one state to a later one, between the reactants and the products, among the states that it calculated. In r²SCAN+rVV10 it's from the surface before the step to the products apart.", "eV": {"r²SCAN+rVV10": 5.54, "rev-vdW-DF2": 5.47, "RPBE": 2.72}, "agreement": "The slab's 2 methods with dispersion span 0.07 eV, or 1% of r²SCAN+rVV10's value.", "zero_point_term_to_add_eV": {"r²SCAN+rVV10": -0.06}}, {"quantity": "reaction energy", "definition": "The energy of the products apart less that of the surface before the step. It's negative where the step releases energy. The surface after is the lowest of 3 relaxed forms.", "eV": {"r²SCAN+rVV10": 5.54, "rev-vdW-DF2": 5.47, "RPBE": 2.72}, "agreement": "The slab's 2 methods with dispersion agree on the sign, and span 0.07 eV, or 1% of r²SCAN+rVV10's value. RPBE, without dispersion, has the same sign as r²SCAN+rVV10.", "zero_point_term_to_add_eV": {"r²SCAN+rVV10": -0.06}}, {"quantity": "reaction energy before anything leaves", "definition": "The energy of the path's end less that of the surface before the step. The path's end may not be the adsorbed product's lowest form.", "eV": {"r²SCAN+rVV10": 0.48, "rev-vdW-DF2": 0.42, "RPBE": 0.13}, "agreement": "The slab's 2 methods with dispersion agree on the sign, and span 0.06 eV, or 12% of r²SCAN+rVV10's value. RPBE, without dispersion, has the same sign as r²SCAN+rVV10.", "zero_point_term_to_add_eV": {"r²SCAN+rVV10": 0.01}}, {"quantity": "desorption energy of what leaves", "definition": "The energy of the products apart less that of the path's end. It includes the surface's relaxation afterwards, and no barrier to it was searched for. The path's end may not be the adsorbed product's lowest form.", "eV": {"r²SCAN+rVV10": 5.05, "rev-vdW-DF2": 5.06, "RPBE": 2.59}, "agreement": "The slab's 2 methods with dispersion agree on the sign, and span 0.01 eV, or 0% of r²SCAN+rVV10's value. RPBE, without dispersion, has the same sign as r²SCAN+rVV10.", "zero_point_term_to_add_eV": {"r²SCAN+rVV10": -0.07}}, {"quantity": "reaction energy to the lowest adsorbed product found", "definition": "The energy of the lowest adsorbed product of a separate search, to which no path was calculated, less that of the surface before the step. In it the adatom is on 4 terrace atoms, and has Cl at 2.28 Å (clear of the terrace), Cl at 2.48 Å (on 2 terrace atoms) and Cl at 2.65 Å (on 2 terrace atoms).", "eV": {"r²SCAN+rVV10": 0.18, "rev-vdW-DF2": 0.18, "RPBE": -0.18}, "agreement": "The slab's 2 methods with dispersion agree on the sign, and span 0.00 eV, or 0% of r²SCAN+rVV10's value. RPBE, without dispersion, has the opposite sign to r²SCAN+rVV10."}, {"quantity": "desorption energy from the lowest adsorbed product found", "definition": "The energy of the products apart less that of this adsorbed product. No barrier to it was searched for.", "eV": {"r²SCAN+rVV10": 5.35, "rev-vdW-DF2": 5.29, "RPBE": 2.89}, "agreement": "The slab's 2 methods with dispersion agree on the sign, and span 0.06 eV, or 1% of r²SCAN+rVV10's value. RPBE, without dispersion, has the same sign as r²SCAN+rVV10."}], "notes": ["In the surface after the step the other adsorbed Cl atoms are in the lowest arrangement that was relaxed for this record, so the energies to the gas include their rearranging.", "In rev-vdW-DF2 the atoms' moments differ much from r²SCAN+rVV10's in the surface before the step, the saddle, the path's end and the surface after the step.", "In RPBE the atoms' moments differ much from r²SCAN+rVV10's in the surface before the step, the saddle, the path's end and the surface after the step."], "states": {"about": "All of these are r²SCAN+rVV10's, unless a key names another method. An atom's number is its place in the cell, and a bonded neighbour is any atom within about 1.3 times the sum of the covalent radii, which at a saddle can be a mere contact. Energies count from the surface before the step, with any arriving gas far away. An imaginary wavenumber is from DFT's curvature along a direction that the optimiser's model gave, so its size is a lower limit. Atoms' moments are Hirshfeld's. Where a molecule has no bound empty level, its LUMO is a state of its box. A d band's centre is taken from 10 eV below the Fermi level to 5 eV above. The dipole is the whole cell's, and is positive where its positive end is on top.", "in_order": [{"state": "the surface before the step", "is": "a minimum", "energy_eV": 0.0, "lengths_Å": {"Ru65–Cl68": 3.6, "Ru62–Cl68": 2.48, "Ru60–Cl68": 2.43, "Ru54–Cl68": 2.56}, "bonded_neighbours_Å": {"Ru54": "Cl68 2.56, 10 Ru at 2.62 to 2.71", "Ru60": "Cl68 2.43, Cl70 2.44, 8 Ru at 2.60 to 2.70", "Ru62": "Cl68 2.48, 9 Ru at 2.57 to 2.70", "Ru65": "Cl66 2.30, Cl67 2.30, Ru62 2.58, Ru63 2.58, Ru55 2.59, Ru49 2.59", "Cl68": "Ru60 2.43, Ru62 2.48, Ru54 2.56"}, "bader_charges_e": {"Ru54": 0.14, "Ru60": 0.26, "Ru62": 0.18, "Ru65": 0.39, "Cl68": -0.47}, "moments_muB": {"cell": 0.94, "Ru54": 0.01, "Ru60": -0.01, "Ru62": 0.02, "Ru65": 0.36, "Cl68": 0.0}, "work_function_eV": 4.87, "d_band_centres_from_the_fermi_level_eV": {"Ru54": -2.1, "Ru60": -1.99, "Ru62": -2.08, "Ru65": -1.59}, "cell's_moment_by_method_muB": {"r²SCAN+rVV10": 0.9, "rev-vdW-DF2": 0.0, "RPBE": 0.0}, "dipole_e_Å": 0.0}, {"state": "the path's start", "is": "a minimum", "energy_eV": 0.0, "lengths_Å": {"Ru65–Cl68": 3.59, "Ru62–Cl68": 2.48, "Ru60–Cl68": 2.43, "Ru54–Cl68": 2.57}}, {"state": "the saddle", "is": "a saddle", "lengths_Å": {"Ru65–Cl68": 2.34, "Ru62–Cl68": 3.44, "Ru60–Cl68": 3.62, "Ru54–Cl68": 4.79}, "angles_deg": {"Ru62–Cl68–Ru65": 48, "Ru60–Cl68–Ru65": 70, "Ru54–Cl68–Ru65": 77}, "imaginary_wavenumber_per_cm": 54, "bonded_neighbours_Å": {"Ru54": "10 Ru at 2.55 to 2.70", "Ru60": "Cl70 2.45, 8 Ru at 2.55 to 2.71", "Ru62": "9 Ru at 2.55 to 2.72", "Ru65": "Cl67 2.32, Cl68 2.34, Cl66 2.34, Ru62 2.56, Ru55 2.58, Ru49 2.68, Ru63 2.68", "Cl68": "Ru65 2.34"}, "bader_charges_e": {"Ru54": 0.04, "Ru60": 0.17, "Ru62": 0.11, "Ru65": 0.55, "Cl68": -0.51}, "moments_muB": {"cell": 0.37, "Ru54": 0.01, "Ru60": -0.19, "Ru62": 0.03, "Ru65": 0.05, "Cl68": 0.0}, "work_function_eV": 5.47, "dipole_e_Å": -0.3}, {"state": "the path's end", "is": "a minimum", "energy_eV": 0.48, "lengths_Å": {"Ru65–Cl68": 2.32, "Ru62–Cl68": 4.09, "Ru60–Cl68": 4.34, "Ru54–Cl68": 5.76}, "bonded_neighbours_Å": {"Ru54": "Cl69 2.58, 10 Ru at 2.59 to 2.72", "Ru60": "Cl70 2.44, Cl69 2.53, 8 Ru at 2.61 to 2.72", "Ru62": "Cl67 2.44, 9 Ru at 2.57 to 2.68", "Ru65": "Cl68 2.32, Cl67 2.33, Cl66 2.34, Ru55 2.58, Ru62 2.60, Ru63 2.64, Ru49 2.72", "Cl68": "Ru65 2.32"}, "bader_charges_e": {"Ru54": 0.12, "Ru60": 0.23, "Ru62": 0.13, "Ru65": 0.54, "Cl68": -0.49}, "moments_muB": {"cell": -0.44, "Ru54": -0.07, "Ru60": -0.05, "Ru62": 0.03, "Ru65": 0.04, "Cl68": 0.0}, "work_function_eV": 5.48, "dipole_e_Å": -0.31, "other_bonds_since_the_reactants": "Ru54–Cl69, Ru60–Cl69, Ru62–Cl67 and Ru63–Cl66 formed, and Ru63–Cl69 parted"}, {"state": "the surface after the step", "is": "a minimum", "bonded_neighbours_Å": {"Ru54": "10 Ru at 2.59 to 2.70", "Ru60": "Cl69 2.40, 8 Ru at 2.59 to 2.77", "Ru62": "Cl69 2.40, 8 Ru at 2.59 to 2.77"}, "bader_charges_e": {"Ru54": 0.06, "Ru60": 0.15, "Ru62": 0.15}, "moments_muB": {"cell": 0.0, "Ru54": 0.0, "Ru60": -0.54, "Ru62": 0.54}, "work_function_eV": 5.16, "cell's_moment_by_method_muB": {"r²SCAN+rVV10": 0.0, "rev-vdW-DF2": 0.0, "RPBE": 0.0}, "dipole_e_Å": -0.14}, {"state": "the leaving gas", "is": "a molecule of RuCl₃", "lengths_Å": {"Ru65–Cl68": 2.21}, "bonded_neighbours_Å": {"Ru65": "Cl66 2.17, Cl67 2.21, Cl68 2.21", "Cl68": "Ru65 2.21"}, "bader_charges_e": {"Ru65": 1.16, "Cl68": -0.42}, "moments_muB": {"molecule": 3.0, "Ru65": 2.24, "Cl66": 0.26, "Cl67": 0.25, "Cl68": 0.25}, "homo_lumo_gap_eV": {"r²SCAN+rVV10": 1.29}}]}, "structures": {"about": "Positions in Å of the reacting groups and the atoms that hold them, with the vacuum along +z. The minima and saddles are r²SCAN+rVV10's. The slab is periodic in its plane, so two bonded atoms may be printed a cell apart.", "the path's start": "Ru49 4.03 5.29 12.98; Ru54 1.34 1.08 12.99; Ru55 1.37 5.34 12.98; Ru60 0.01 3.21 13.76; Ru61 0.02 7.40 13.81; Ru62 2.68 3.23 13.70; Ru63 2.72 7.41 13.70; Ru64 5.38 3.23 13.81; Ru65 2.70 5.32 15.20; Cl66 0.93 6.58 15.96; Cl67 4.47 4.05 15.97; Cl68 1.34 1.99 15.39", "the saddle": "Ru49 4.01 5.30 13.00; Ru54 1.33 1.10 12.95; Ru55 1.37 5.32 12.99; Ru60 0.04 3.16 13.72; Ru61 0.00 7.42 13.79; Ru62 2.66 3.16 13.68; Ru63 2.72 7.38 13.75; Ru64 5.38 3.23 13.78; Ru65 2.58 5.17 15.27; Cl66 0.97 6.75 15.88; Cl67 4.53 4.05 15.83; Cl68 1.64 3.79 16.91", "the path's end": "Ru49 4.04 5.33 13.02; Ru54 1.35 1.09 12.95; Ru55 1.35 5.30 13.02; Ru60 0.03 3.18 13.77; Ru61 0.02 7.44 13.76; Ru62 2.69 3.22 13.71; Ru63 2.70 7.39 13.72; Ru64 5.37 3.21 13.76; Ru65 2.55 5.27 15.30; Cl66 1.43 7.27 15.77; Cl67 4.02 3.50 15.73; Cl68 1.83 4.70 17.42"}, "notes_on_the_results": {"doubts": ["In r²SCAN+rVV10 this slab is slightly lower with weak magnetic moments, which are probably an artefact of the functional.", "The program warned of the electronic state or energy of the lowest adsorbed product (changed order, unconfirmed state)."]}, "run_times": ["search for an adatom's site with the learned potential PET-MAD and D3(BJ), 2 runs (73 atoms): 540 to 706 s each on 16 vCPUs (AMD EPYC).", "r²SCAN+rVV10 relaxation, with the learned potential PET-MAD choosing the steps, 13 runs (69 to 73 atoms): 269 to 3,529 s each on 16 vCPUs (AMD EPYC, AMD EPYC 9755, Intel Xeon, Intel Xeon 6975P-C, Intel Xeon Platinum 8375C, Intel Xeon Platinum 8488C).", "r²SCAN+rVV10 single point, with a search for lower electronic states, 16 runs (69 to 73 atoms): 1,668 to 5,799 s each on 16 vCPUs (AMD EPYC, AMD EPYC 9755, Intel Xeon, Intel Xeon 6975P-C, Intel Xeon Platinum 8259CL, Intel Xeon Platinum 8488C).", "r²SCAN+rVV10 relaxations of a molecule in the DFT code, from several shapes and spins (4 atoms): 2,438 s on 8 vCPUs (AMD EPYC).", "starts for a second search with the learned potential PET-MAD and D3(BJ), 2 runs (73 atoms): 136 to 158 s each on 8 vCPUs (Intel Xeon).", "searches for saddles and their ends with a learned potential, and not DFT, 7 runs (73 atoms): 1 to 16 s each on one shared H100.", "single points on a second search's paths with the learned potential PET-MAD and D3(BJ), 2 runs (73 atoms): 66 to 75 s each on 4 vCPUs (AMD EPYC).", "search for the step's paths with the learned potential PET-MAD and D3(BJ), 2 runs (73 atoms): 544 to 1,338 s each on 16 vCPUs (AMD EPYC, Intel Xeon).", "r²SCAN+rVV10 search for saddles and their ends in the DFT code, with the learned potential PET-MAD choosing the steps (73 atoms): 24,505 s on 16 vCPUs (AMD EPYC).", "relaxations with the learned potential PET-MAD and D3(BJ) (69 atoms): 382 s on 8 vCPUs (AMD EPYC).", "r²SCAN+rVV10 relaxation of a molecule in the DFT code, with the learned potential PET-MAD choosing the steps, 3 runs (4 atoms): 105 to 317 s each on 8 vCPUs (AMD EPYC, AMD EPYC 9755).", "r²SCAN+rVV10 single point of a molecule in the DFT code, with a search for lower electronic states, 2 runs (4 atoms): 47 to 50 s each on 8 vCPUs (AMD EPYC, AMD EPYC 9755).", "rev-vdW-DF2 single point of a molecule in the DFT code, with a search for lower electronic states (4 atoms): 27 s on 8 vCPUs (AMD EPYC 9755).", "RPBE single point of a molecule in the DFT code, with a search for lower electronic states (4 atoms): 25 s on 8 vCPUs (AMD EPYC 9755).", "rev-vdW-DF2 single point, with a search for lower electronic states, 2 runs (73 atoms): 459 to 516 s each on 16 vCPUs (AMD EPYC 9755, Intel Xeon 6975P-C).", "RPBE single point, with a search for lower electronic states, 2 runs (73 atoms): 533 to 983 s each on 16 vCPUs (AMD EPYC 9755).", "rev-vdW-DF2 single points on 3 structures in the DFT code, with a search for lower electronic states (73 atoms): 1,435 s on 16 vCPUs (AMD EPYC 9755).", "RPBE single points on 3 structures in the DFT code, with a search for lower electronic states (73 atoms): 1,445 s on 16 vCPUs (Intel Xeon 6975P-C).", "r²SCAN+rVV10 force constants by finite differences in the DFT code, 4 runs (69 to 73 atoms): 7,148 to 9,948 s each on 16 vCPUs (AMD EPYC 9755, Intel Xeon 6975P-C).", "r²SCAN+rVV10 force constants by finite differences in the DFT code (4 atoms): 213 s on 8 vCPUs (AMD EPYC 9755).", "search for paths from an adatom's other sides with the learned potential PET-MAD and D3(BJ) (73 atoms): 520 s on 16 vCPUs (Intel Xeon).", "relaxations with a learned potential, and not DFT (73 atoms): 1 s on one shared H100."]}